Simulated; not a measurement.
{"material": "amorphous Ta₀.₉Nb₀.₁O₂.₅ on GaN", "family": "amorphous insulators on GaN and silicon carbide", "design": {"channel": "GaN", "host": "Ta", "guest": "Nb", "share": 0.1, "nitrogen": 0}, "what": "one periodic stack of amorphous Ta₀.₉Nb₀.₁O₂.₅ and GaN(0001), with two interfaces", "formula": "Ga120Nb3Ta27H18N120O84", "method": "Quenched from the melt with the learned potential PET-MAD, and partly relaxed in r²SCAN with the channel's inner planes held. The barriers use this stack's line-up, HSE06 edges for the channel, and dielectric-dependent PBE0 edges for the vibrating glass. The channel is two mirrored halves, whose backs are capped with hydrogen and face each other across a gap.", "check_against_measurements": {"summary": "Barriers for holes were compared with 18 photoemission values from three groups, mostly of simple oxides on GaN. A change of insulator within one group's values was 0.63 eV off, against 1.03 eV for predicting no change, but among the metal oxides alone it was hardly better than predicting no change. Barriers for electrons failed the same check (1.6 eV off, no better than no change), and oxynitrides, the interface's own dipole and the other properties are unchecked.", "properties": {"barrier for holes": {"bar": "missed, with an error in a change of 0.63 eV, where 0.5 was allowed and predicting no change gives 1.03", "least_change_taken_as_resolved": "0.65 eV"}}, "failed": {"barrier for electrons": "an error in a change of 1.63 eV, against a bar of 0.50 and 1.60 for predicting no change"}}, "known_limit": "Against 12 measured cases on GaN and SiC, ten of this method's conduction edges were within about 0.8 eV, as often high as low. MgO's was about 3 eV too low, and that of an oxide of Al and Ti 1.5 eV too high. So a change in the barrier for electrons between insulators was no better than predicting none.", "caveats": ["By our own rule, a cell is partly crystallised if its cations' strongest Bragg peak is over half a perfect crystal's. Glassy ones have 0.15 to 0.4 of it, and some lie between.", "The hybrid's gaps of these glasses can miss those of real films by about 2 eV either way. Silica's is 9.9 eV against a measured 8.9 (Afanas'ev and Stesmans, 2000), and MgO's barriers on GaN are 2.3 eV for holes and 0.1 for electrons, against a measured 1.2 and 2.8 (Supardan and colleagues, 2019)."], "against_photoemission": "This very pair wasn't compared. In the check's Ta₂O₅ on GaN, the insulator's conduction edge over the channel's valence edge is 0.78 eV above one group's measured value, and the barrier for holes is 0.44 eV above one group's measured value. This design may miss by another amount.", "quench_ps": 13.8, "partly_crystallised": false, "strongest_bragg_peak_of_the_cations": 0.253, "barriers_ev": {"electrons": 1.179, "holes": 1.117}, "r2scan_gap_at_one_k_point_ev": 2.366, "largest_force_left_ev_angstrom": 0.057, "structure_from_learned_potential": {"lattice_angstrom": [[9.567, 5.524, 0.0], [-9.567, 5.524, 0.0], [0.0, 0.0, 47.504]], "sites_fractional": [["Ga", 0.9952, 0.5028, 0.588], ["Ga", 0.163, 0.83, 0.5886], ["Ga", 0.9995, 0.0003, 0.5901], ["Ga", 0.1654, 0.3313, 0.5914], ["Ga", 0.328, 0.6652, 0.5925], ["Ga", 0.3322, 0.17, 0.5883], ["Ga", 0.5014, 0.5024, 0.591], ["Ga", 0.6689, 0.836, 0.5907], ["Ga", 0.5024, 0.0007, 0.5893], ["Ga", 0.665, 0.3339, 0.5903], ["Ga", 0.8302, 0.6691, 0.591], ["Ga", 0.8366, 0.1726, 0.5918], ["N", 0.1668, 0.6669, 0.5761], ["N", 0.3325, 0.9997, 0.5767], ["N", 0.1646, 0.1669, 0.5766], ["N", 0.3321, 0.5001, 0.579], ["N", 0.4971, 0.8301, 0.5784], ["N", 0.4993, 0.335, 0.5767], ["N", 0.6653, 0.669, 0.5766], ["N", 0.8349, 0.0061, 0.5771], ["N", 0.6686, 0.1687, 0.5777], ["N", 0.8277, 0.5014, 0.5763], ["N", 0.9978, 0.8317, 0.5769], ["N", 0.0026, 0.3381, 0.5772], ["Ga", 0.1675, 0.6668, 0.5354], ["Ga", 0.3332, 0.9999, 0.5357], ["Ga", 0.1659, 0.1666, 0.5357], ["Ga", 0.3333, 0.5001, 0.5369], ["Ga", 0.4994, 0.832, 0.5366], ["Ga", 0.5005, 0.3341, 0.5358], ["Ga", 0.6666, 0.6669, 0.536], ["Ga", 0.8335, 0.0011, 0.5363], ["Ga", 0.6677, 0.1675, 0.5361], ["Ga", 0.8322, 0.5005, 0.5356], ["Ga", 0.9992, 0.8328, 0.5358], ["Ga", 0.0004, 0.3335, 0.5361], ["N", 0.0, 0.5, 0.5225], ["N", 0.1667, 0.8333, 0.5225], ["N", 0.0, 0.0, 0.5225], ["N", 0.1667, 0.3333, 0.5225], ["N", 0.3333, 0.6667, 0.5225], ["N", 0.3333, 0.1667, 0.5225], ["N", 0.5, 0.5, 0.5225], ["N", 0.6667, 0.8333, 0.5225], ["N", 0.5, 0.0, 0.5225], ["N", 0.6667, 0.3333, 0.5225], ["N", 0.8333, 0.6667, 0.5225], ["N", 0.8333, 0.1667, 0.5225], ["Ga", 0.0, 0.5, 0.4813], ["Ga", 0.1667, 0.8333, 0.4813], ["Ga", 0.0, 0.0, 0.4813], ["Ga", 0.1667, 0.3333, 0.4813], ["Ga", 0.3333, 0.6667, 0.4813], ["Ga", 0.3333, 0.1667, 0.4813], ["Ga", 0.5, 0.5, 0.4813], ["Ga", 0.6667, 0.8333, 0.4813], ["Ga", 0.5, 0.0, 0.4813], ["Ga", 0.6667, 0.3333, 0.4813], ["Ga", 0.8333, 0.6667, 0.4813], ["Ga", 0.8333, 0.1667, 0.4813], ["N", 0.1667, 0.6667, 0.4678], ["N", 0.3333, 1.0, 0.4678], ["N", 0.1667, 0.1667, 0.4678], ["N", 0.3333, 0.5, 0.4678], ["N", 0.5, 0.8333, 0.4678], ["N", 0.5, 0.3333, 0.4678], ["N", 0.6667, 0.6667, 0.4678], ["N", 0.8333, 1.0, 0.4678], ["N", 0.6667, 0.1667, 0.4678], ["N", 0.8333, 0.5, 0.4678], ["N", 0.0, 0.8333, 0.4678], ["N", 1.0, 0.3333, 0.4678], ["Ga", 0.1667, 0.6667, 0.4266], ["Ga", 0.3333, 1.0, 0.4266], ["Ga", 0.1667, 0.1667, 0.4266], ["Ga", 0.3333, 0.5, 0.4266], ["Ga", 0.5, 0.8333, 0.4266], ["Ga", 0.5, 0.3333, 0.4266], ["Ga", 0.6667, 0.6667, 0.4266], ["Ga", 0.8333, 1.0, 0.4266], ["Ga", 0.6667, 0.1667, 0.4266], ["Ga", 0.8333, 0.5, 0.4266], ["Ga", 0.0, 0.8333, 0.4266], ["Ga", 1.0, 0.3333, 0.4266], ["N", 0.0, 0.5, 0.4131], ["N", 0.1667, 0.8333, 0.4131], ["N", 0.0, 0.0, 0.4131], ["N", 0.1667, 0.3333, 0.4131], ["N", 0.3333, 0.6667, 0.4131], ["N", 0.3333, 0.1667, 0.4131], ["N", 0.5, 0.5, 0.4131], ["N", 0.6667, 0.8333, 0.4131], ["N", 0.5, 0.0, 0.4131], ["N", 0.6667, 0.3333, 0.4131], ["N", 0.8333, 0.6667, 0.4131], ["N", 0.8333, 0.1667, 0.4131], ["Ga", 0.0, 0.5, 0.3719], ["Ga", 0.1667, 0.8333, 0.3719], ["Ga", 0.0, 0.0, 0.3719], ["Ga", 0.1667, 0.3333, 0.3719], ["Ga", 0.3333, 0.6667, 0.3719], ["Ga", 0.3333, 0.1667, 0.3719], ["Ga", 0.5, 0.5, 0.3719], ["Ga", 0.6667, 0.8333, 0.3719], ["Ga", 0.5, 0.0, 0.3719], ["Ga", 0.6667, 0.3333, 0.3719], ["Ga", 0.8333, 0.6667, 0.3719], ["Ga", 0.8333, 0.1667, 0.3719], ["N", 0.1667, 0.6667, 0.3585], ["N", 0.3333, 1.0, 0.3585], ["N", 0.1667, 0.1667, 0.3585], ["N", 0.3333, 0.5, 0.3585], ["N", 0.5, 0.8333, 0.3585], ["N", 0.5, 0.3333, 0.3585], ["N", 0.6667, 0.6667, 0.3585], ["N", 0.8333, 1.0, 0.3585], ["N", 0.6667, 0.1667, 0.3585], ["N", 0.8333, 0.5, 0.3585], ["N", 0.0, 0.8333, 0.3585], ["N", 1.0, 0.3333, 0.3585], ["H", 0.3333, 1.0, 0.337], ["H", 0.1667, 0.1667, 0.337], ["H", 0.3333, 0.5, 0.337], ["H", 0.5, 0.8333, 0.337], ["H", 0.6667, 0.6667, 0.337], ["H", 0.6667, 0.1667, 0.337], ["H", 0.8333, 0.5, 0.337], ["H", 0.0, 0.8333, 0.337], ["H", 1.0, 0.3333, 0.337], ["Ga", 0.9946, 0.4989, 0.0004], ["Ga", 0.1681, 0.8366, 0.9993], ["Ga", 0.9951, 0.0007, 0.9959], ["Ga", 0.1627, 0.3349, 0.0012], ["Ga", 0.3321, 0.6673, 0.9992], ["Ga", 0.3338, 0.1668, 0.0004], ["Ga", 0.4967, 0.4967, 0.0009], ["Ga", 0.6661, 0.833, 0.0011], ["Ga", 0.4995, 0.0011, 0.0008], ["Ga", 0.6628, 0.3325, 0.0023], ["Ga", 0.8334, 0.6654, 0.9996], ["Ga", 0.8315, 0.1663, 0.0015], ["N", 0.1642, 0.667, 0.0122], ["N", 0.3342, 0.0017, 0.014], ["N", 0.163, 0.1654, 0.0121], ["N", 0.3307, 0.5014, 0.0137], ["N", 0.4982, 0.8329, 0.014], ["N", 0.4966, 0.3315, 0.0149], ["N", 0.6653, 0.6646, 0.0128], ["N", 0.833, 0.9992, 0.0134], ["N", 0.6651, 0.1666, 0.0141], ["N", 0.8308, 0.4996, 0.0147], ["N", 0.9994, 0.8363, 0.0118], ["N", 0.9989, 0.3352, 0.0144], ["Ga", 0.1667, 0.6669, 0.054], ["Ga", 0.3337, 0.0004, 0.0548], ["Ga", 0.1655, 0.1656, 0.0538], ["Ga", 0.333, 0.5007, 0.0546], ["Ga", 0.4996, 0.8331, 0.0547], ["Ga", 0.4992, 0.3328, 0.0553], ["Ga", 0.6668, 0.6662, 0.0543], ["Ga", 0.8343, 0.9998, 0.0544], ["Ga", 0.6664, 0.1664, 0.055], ["Ga", 0.8333, 0.5003, 0.0551], ["Ga", 0.0001, 0.8345, 0.0535], ["Ga", 0.0001, 0.3339, 0.055], ["N", 0.0, 0.5, 0.0681], ["N", 0.1667, 0.8333, 0.0681], ["N", 0.0, 0.0, 0.0681], ["N", 0.1667, 0.3333, 0.0681], ["N", 0.3333, 0.6667, 0.0681], ["N", 0.3333, 0.1667, 0.0681], ["N", 0.5, 0.5, 0.0681], ["N", 0.6667, 0.8333, 0.0681], ["N", 0.5, 0.0, 0.0681], ["N", 0.6667, 0.3333, 0.0681], ["N", 0.8333, 0.6667, 0.0681], ["N", 0.8333, 0.1667, 0.0681], ["Ga", 0.0, 0.5, 0.1093], ["Ga", 0.1667, 0.8333, 0.1093], ["Ga", 0.0, 0.0, 0.1093], ["Ga", 0.1667, 0.3333, 0.1093], ["Ga", 0.3333, 0.6667, 0.1093], ["Ga", 0.3333, 0.1667, 0.1093], ["Ga", 0.5, 0.5, 0.1093], ["Ga", 0.6667, 0.8333, 0.1093], ["Ga", 0.5, 0.0, 0.1093], ["Ga", 0.6667, 0.3333, 0.1093], ["Ga", 0.8333, 0.6667, 0.1093], ["Ga", 0.8333, 0.1667, 0.1093], ["N", 0.1667, 0.6667, 0.1228], ["N", 0.3333, 1.0, 0.1228], ["N", 0.1667, 0.1667, 0.1228], ["N", 0.3333, 0.5, 0.1228], ["N", 0.5, 0.8333, 0.1228], ["N", 0.5, 0.3333, 0.1228], ["N", 0.6667, 0.6667, 0.1228], ["N", 0.8333, 1.0, 0.1228], ["N", 0.6667, 0.1667, 0.1228], ["N", 0.8333, 0.5, 0.1228], ["N", 0.0, 0.8333, 0.1228], ["N", 1.0, 0.3333, 0.1228], ["Ga", 0.1667, 0.6667, 0.164], ["Ga", 0.3333, 1.0, 0.164], ["Ga", 0.1667, 0.1667, 0.164], ["Ga", 0.3333, 0.5, 0.164], ["Ga", 0.5, 0.8333, 0.164], ["Ga", 0.5, 0.3333, 0.164], ["Ga", 0.6667, 0.6667, 0.164], ["Ga", 0.8333, 1.0, 0.164], ["Ga", 0.6667, 0.1667, 0.164], ["Ga", 0.8333, 0.5, 0.164], ["Ga", 0.0, 0.8333, 0.164], ["Ga", 1.0, 0.3333, 0.164], ["N", 0.0, 0.5, 0.1775], ["N", 0.1667, 0.8333, 0.1775], ["N", 0.0, 0.0, 0.1775], ["N", 0.1667, 0.3333, 0.1775], ["N", 0.3333, 0.6667, 0.1775], ["N", 0.3333, 0.1667, 0.1775], ["N", 0.5, 0.5, 0.1775], ["N", 0.6667, 0.8333, 0.1775], ["N", 0.5, 0.0, 0.1775], ["N", 0.6667, 0.3333, 0.1775], ["N", 0.8333, 0.6667, 0.1775], ["N", 0.8333, 0.1667, 0.1775], ["Ga", 0.0, 0.5, 0.2187], ["Ga", 0.1667, 0.8333, 0.2187], ["Ga", 0.0, 0.0, 0.2187], ["Ga", 0.1667, 0.3333, 0.2187], ["Ga", 0.3333, 0.6667, 0.2187], ["Ga", 0.3333, 0.1667, 0.2187], ["Ga", 0.5, 0.5, 0.2187], ["Ga", 0.6667, 0.8333, 0.2187], ["Ga", 0.5, 0.0, 0.2187], ["Ga", 0.6667, 0.3333, 0.2187], ["Ga", 0.8333, 0.6667, 0.2187], ["Ga", 0.8333, 0.1667, 0.2187], ["N", 0.1667, 0.6667, 0.2322], ["N", 0.3333, 1.0, 0.2322], ["N", 0.1667, 0.1667, 0.2322], ["N", 0.3333, 0.5, 0.2322], ["N", 0.5, 0.8333, 0.2322], ["N", 0.5, 0.3333, 0.2322], ["N", 0.6667, 0.6667, 0.2322], ["N", 0.8333, 1.0, 0.2322], ["N", 0.6667, 0.1667, 0.2322], ["N", 0.8333, 0.5, 0.2322], ["N", 0.0, 0.8333, 0.2322], ["N", 1.0, 0.3333, 0.2322], ["H", 0.3333, 1.0, 0.2536], ["H", 0.1667, 0.1667, 0.2536], ["H", 0.3333, 0.5, 0.2536], ["H", 0.5, 0.8333, 0.2536], ["H", 0.6667, 0.6667, 0.2536], ["H", 0.6667, 0.1667, 0.2536], ["H", 0.8333, 0.5, 0.2536], ["H", 0.0, 0.8333, 0.2536], ["H", 1.0, 0.3333, 0.2536], ["O", 0.2171, 0.7631, 0.8885], ["Ta", 0.2415, 0.0032, 0.933], ["O", 0.7089, 0.8495, 0.844], ["O", 0.5915, 0.4422, 0.8061], ["Ta", 0.3045, 0.3314, 0.9416], ["O", 0.3283, 0.1698, 0.9609], ["O", 0.9597, 0.4722, 0.962], ["Ta", 0.7559, 0.5272, 0.8677], ["O", 0.4328, 0.3276, 0.7594], ["O", 0.161, 0.1539, 0.7513], ["O", 0.5193, 0.9624, 0.8593], ["O", 0.9866, 0.5517, 0.625], ["Ta", 0.2167, 0.7868, 0.7963], ["O", 0.1061, 0.4893, 0.9155], ["O", 0.5763, 0.5354, 0.8692], ["O", 0.2999, 0.5857, 0.8715], ["O", 0.8879, 0.9815, 0.7319], ["Ta", 0.1504, 0.109, 0.8442], ["O", 0.3681, 0.0154, 0.9053], ["O", 0.5725, 0.4769, 0.6849], ["O", 0.2043, 0.155, 0.9194], ["O", 0.5122, 0.9942, 0.9618], ["Ta", 0.6558, 0.2995, 0.8054], ["Ta", 0.386, 0.4751, 0.8681], ["O", 0.4877, 0.1596, 0.791], ["O", 0.5935, 0.7589, 0.7423], ["O", 0.7795, 0.3846, 0.7757], ["Ta", 0.3225, 0.1392, 0.7682], ["O", 0.5274, 0.5003, 0.6291], ["O", 0.283, 0.223, 0.8043], ["O", 0.2801, 0.6471, 0.6313], ["Ta", 0.96, 0.3168, 0.9368], ["O", 0.2163, 0.9472, 0.7858], ["O", 0.2813, 0.0391, 0.8502], ["O", 0.8337, 0.5407, 0.6772], ["O", 0.0588, 0.4346, 0.6683], ["Ta", 0.3331, 0.0035, 0.6419], ["O", 0.8098, 0.7198, 0.7829], ["O", 0.8107, 0.1262, 0.8641], ["O", 0.929, 0.8198, 0.6812], ["O", 0.183, 0.8339, 0.6287], ["Nb", 0.7884, 0.4709, 0.9416], ["O", 0.0533, 0.6302, 0.7849], ["O", 0.3309, 0.0066, 0.6809], ["O", 0.1479, 0.2923, 0.6301], ["O", 0.0294, 0.4084, 0.8557], ["O", 0.4898, 0.0066, 0.6285], ["Ta", 0.9296, 0.2633, 0.8306], ["Ta", 0.1222, 0.611, 0.6517], ["O", 0.9435, 0.5731, 0.8764], ["Ta", 0.0089, 0.2484, 0.656], ["O", 0.9933, 0.1965, 0.9141], ["Ta", 0.7725, 0.828, 0.756], ["Ta", 0.3394, 0.9243, 0.8678], ["O", 0.0177, 0.9354, 0.821], ["O", 0.836, 0.6347, 0.9617], ["O", 0.8532, 0.1843, 0.9638], ["O", 0.9551, 0.2783, 0.7445], ["Ta", 0.8426, 0.8868, 0.6536], ["O", 0.817, 0.6759, 0.8414], ["Ta", 0.0289, 0.1716, 0.7306], ["Nb", 0.6754, 0.5007, 0.6485], ["O", 0.8722, 0.2184, 0.6295], ["Ta", 0.1186, 0.5663, 0.8814], ["O", 0.356, 0.6894, 0.9602], ["Ta", 0.42, 0.4175, 0.7957], ["Ta", 0.9264, 0.6748, 0.7045], ["O", 0.6985, 0.8534, 0.6281], ["Ta", 0.3584, 0.6488, 0.7466], ["O", 0.0297, 0.1723, 0.8265], ["O", 0.7799, 0.9252, 0.7886], ["O", 0.8076, 0.6725, 0.6304], ["O", 0.6494, 0.3407, 0.9634], ["O", 0.3564, 0.7973, 0.722], ["O", 0.9819, 0.0042, 0.957], ["O", 0.7679, 0.6779, 0.7258], ["O", 0.9322, 0.5377, 0.7311], ["O", 0.6975, 0.3689, 0.846], ["O", 0.4088, 0.5512, 0.7726], ["Ta", 0.2612, 0.8886, 0.7135], ["O", 0.1701, 0.5316, 0.7483], ["O", 0.0937, 0.2378, 0.6952], ["O", 0.0662, 0.895, 0.9164], ["O", 0.9967, 0.373, 0.7979], ["O", 0.2732, 0.2818, 0.8625], ["O", 0.4556, 0.4519, 0.9637], ["O", 0.0853, 0.8219, 0.729], ["O", 0.6566, 0.8344, 0.9622], ["Ta", 0.6839, 0.9482, 0.8733], ["O", 0.991, 0.974, 0.6282], ["O", 0.8215, 0.3331, 0.9189], ["O", 0.6591, 0.7621, 0.6796], ["O", 0.3966, 0.5729, 0.7127], ["O", 0.6702, 0.3541, 0.6294], ["O", 0.3825, 0.4936, 0.8277], ["O", 0.159, 0.3427, 0.9608], ["O", 0.3288, 0.154, 0.6273], ["O", 0.0404, 0.0352, 0.8747], ["O", 0.2489, 0.7913, 0.8347], ["Nb", 0.5852, 0.6266, 0.705], ["O", 0.7414, 0.1959, 0.8164], ["O", 0.3562, 0.7748, 0.7773], ["Ta", 0.8311, 0.8204, 0.8177], ["Ta", 0.5129, 0.8435, 0.9447], ["O", 0.8799, 0.0565, 0.6696], ["O", 0.3514, 0.0496, 0.7363], ["O", 0.7181, 0.5027, 0.9082], ["O", 0.5426, 0.8638, 0.906], ["Ta", 0.9715, 0.454, 0.762], ["O", 0.1257, 0.7224, 0.684], ["Ta", 0.9814, 0.0167, 0.9166], ["O", 0.7974, 0.9216, 0.902], ["O", 0.3599, 0.4384, 0.9097], ["O", 0.2089, 0.8772, 0.9619]]}, "structure_after_r2scan": {"lattice_angstrom": [[9.567, 5.524, 0.0], [-9.567, 5.524, 0.0], [0.0, 0.0, 47.504]], "sites_fractional": [["Ga", 0.9958, 0.5012, 0.5881], ["Ga", 0.1633, 0.8283, 0.5889], ["Ga", 0.9994, 0.998, 0.5903], ["Ga", 0.1655, 0.3289, 0.5915], ["Ga", 0.3276, 0.6626, 0.5927], ["Ga", 0.3322, 0.1678, 0.5887], ["Ga", 0.5023, 0.5008, 0.5913], ["Ga", 0.6691, 0.8341, 0.591], ["Ga", 0.5026, 0.9989, 0.5895], ["Ga", 0.6651, 0.3324, 0.5905], ["Ga", 0.8304, 0.6669, 0.5912], ["Ga", 0.8372, 0.1705, 0.592], ["N", 0.1672, 0.6654, 0.5761], ["N", 0.3328, 0.9981, 0.5767], ["N", 0.1648, 0.1646, 0.5766], ["N", 0.3326, 0.4983, 0.5791], ["N", 0.4972, 0.8283, 0.5785], ["N", 0.4993, 0.3328, 0.5768], ["N", 0.6658, 0.6672, 0.5767], ["N", 0.835, 0.0042, 0.5772], ["N", 0.6692, 0.1674, 0.5779], ["N", 0.8283, 0.5, 0.5764], ["N", 0.998, 0.8299, 0.577], ["N", 0.0029, 0.3364, 0.5773], ["Ga", 0.1675, 0.6667, 0.5355], ["Ga", 0.3333, 0.9998, 0.5357], ["Ga", 0.166, 0.1664, 0.5358], ["Ga", 0.3333, 0.4999, 0.537], ["Ga", 0.4994, 0.8318, 0.5367], ["Ga", 0.5004, 0.3339, 0.5359], ["Ga", 0.6667, 0.6667, 0.5361], ["Ga", 0.8335, 0.0009, 0.5363], ["Ga", 0.6678, 0.1673, 0.5363], ["Ga", 0.8322, 0.5005, 0.5357], ["Ga", 0.9992, 0.8325, 0.5359], ["Ga", 0.0006, 0.3333, 0.5362], ["N", 0.0, 0.5, 0.5225], ["N", 0.1667, 0.8333, 0.5225], ["N", 0.0, 0.0, 0.5225], ["N", 0.1667, 0.3333, 0.5225], ["N", 0.3333, 0.6667, 0.5225], ["N", 0.3333, 0.1667, 0.5225], ["N", 0.5, 0.5, 0.5225], ["N", 0.6667, 0.8333, 0.5225], ["N", 0.5, 0.0, 0.5225], ["N", 0.6667, 0.3333, 0.5225], ["N", 0.8333, 0.6667, 0.5225], ["N", 0.8333, 0.1667, 0.5225], ["Ga", 0.0, 0.5, 0.4813], ["Ga", 0.1667, 0.8333, 0.4813], ["Ga", 0.0, 0.0, 0.4813], ["Ga", 0.1667, 0.3333, 0.4813], ["Ga", 0.3333, 0.6667, 0.4813], ["Ga", 0.3333, 0.1667, 0.4813], ["Ga", 0.5, 0.5, 0.4813], ["Ga", 0.6667, 0.8333, 0.4813], ["Ga", 0.5, 0.0, 0.4813], ["Ga", 0.6667, 0.3333, 0.4813], ["Ga", 0.8333, 0.6667, 0.4813], ["Ga", 0.8333, 0.1667, 0.4813], ["N", 0.1667, 0.6667, 0.4678], ["N", 0.3333, 1.0, 0.4678], ["N", 0.1667, 0.1667, 0.4678], ["N", 0.3333, 0.5, 0.4678], ["N", 0.5, 0.8333, 0.4678], ["N", 0.5, 0.3333, 0.4678], ["N", 0.6667, 0.6667, 0.4678], ["N", 0.8333, 1.0, 0.4678], ["N", 0.6667, 0.1667, 0.4678], ["N", 0.8333, 0.5, 0.4678], ["N", 0.0, 0.8333, 0.4678], ["N", 1.0, 0.3333, 0.4678], ["Ga", 0.1667, 0.6667, 0.4266], ["Ga", 0.3333, 1.0, 0.4266], ["Ga", 0.1667, 0.1667, 0.4266], ["Ga", 0.3333, 0.5, 0.4266], ["Ga", 0.5, 0.8333, 0.4266], ["Ga", 0.5, 0.3333, 0.4266], ["Ga", 0.6667, 0.6667, 0.4266], ["Ga", 0.8333, 1.0, 0.4266], ["Ga", 0.6667, 0.1667, 0.4266], ["Ga", 0.8333, 0.5, 0.4266], ["Ga", 0.0, 0.8333, 0.4266], ["Ga", 1.0, 0.3333, 0.4266], ["N", 0.0, 0.5, 0.4131], ["N", 0.1667, 0.8333, 0.4131], ["N", 0.0, 0.0, 0.4131], ["N", 0.1667, 0.3333, 0.4131], ["N", 0.3333, 0.6667, 0.4131], ["N", 0.3333, 0.1667, 0.4131], ["N", 0.5, 0.5, 0.4131], ["N", 0.6667, 0.8333, 0.4131], ["N", 0.5, 0.0, 0.4131], ["N", 0.6667, 0.3333, 0.4131], ["N", 0.8333, 0.6667, 0.4131], ["N", 0.8333, 0.1667, 0.4131], ["Ga", 0.0, 0.5, 0.3719], ["Ga", 0.1667, 0.8333, 0.3719], ["Ga", 0.0, 0.0, 0.3719], ["Ga", 0.1667, 0.3333, 0.3719], ["Ga", 0.3333, 0.6667, 0.3719], ["Ga", 0.3333, 0.1667, 0.3719], ["Ga", 0.5, 0.5, 0.3719], ["Ga", 0.6667, 0.8333, 0.3719], ["Ga", 0.5, 0.0, 0.3719], ["Ga", 0.6667, 0.3333, 0.3719], ["Ga", 0.8333, 0.6667, 0.3719], ["Ga", 0.8333, 0.1667, 0.3719], ["N", 0.1667, 0.6667, 0.3585], ["N", 0.3333, 1.0, 0.3585], ["N", 0.1667, 0.1667, 0.3585], ["N", 0.3333, 0.5, 0.3585], ["N", 0.5, 0.8333, 0.3585], ["N", 0.5, 0.3333, 0.3585], ["N", 0.6667, 0.6667, 0.3585], ["N", 0.8333, 1.0, 0.3585], ["N", 0.6667, 0.1667, 0.3585], ["N", 0.8333, 0.5, 0.3585], ["N", 0.0, 0.8333, 0.3585], ["N", 1.0, 0.3333, 0.3585], ["H", 0.3333, 1.0, 0.337], ["H", 0.1667, 0.1667, 0.337], ["H", 0.3333, 0.5, 0.337], ["H", 0.5, 0.8333, 0.337], ["H", 0.6667, 0.6667, 0.337], ["H", 0.6667, 0.1667, 0.337], ["H", 0.8333, 0.5, 0.337], ["H", 0.0, 0.8333, 0.337], ["H", 1.0, 0.3333, 0.337], ["Ga", 0.9971, 0.4994, 0.0002], ["Ga", 0.1705, 0.8375, 0.9992], ["Ga", 0.9979, 0.0012, 0.9962], ["Ga", 0.1654, 0.3357, 0.0011], ["Ga", 0.3345, 0.6678, 0.999], ["Ga", 0.336, 0.1674, 0.0007], ["Ga", 0.499, 0.4976, 0.001], ["Ga", 0.6687, 0.8336, 0.001], ["Ga", 0.502, 0.0017, 0.0005], ["Ga", 0.6651, 0.3334, 0.002], ["Ga", 0.8359, 0.6661, 0.9995], ["Ga", 0.8342, 0.167, 0.0011], ["N", 0.1667, 0.6677, 0.0121], ["N", 0.3367, 0.0024, 0.014], ["N", 0.1653, 0.1663, 0.0123], ["N", 0.3331, 0.5022, 0.0136], ["N", 0.5006, 0.8335, 0.014], ["N", 0.4992, 0.3324, 0.0148], ["N", 0.6678, 0.6652, 0.0128], ["N", 0.8355, 0.0001, 0.0133], ["N", 0.6676, 0.1674, 0.0138], ["N", 0.8331, 0.5, 0.0146], ["N", 0.0017, 0.8367, 0.0118], ["N", 0.0013, 0.3359, 0.0143], ["Ga", 0.1669, 0.667, 0.0539], ["Ga", 0.334, 0.0004, 0.0547], ["Ga", 0.1657, 0.1659, 0.0539], ["Ga", 0.3332, 0.5007, 0.0546], ["Ga", 0.4998, 0.8332, 0.0546], ["Ga", 0.4997, 0.333, 0.0553], ["Ga", 0.6672, 0.6664, 0.0543], ["Ga", 0.8344, 0.0, 0.0543], ["Ga", 0.6667, 0.1665, 0.0548], ["Ga", 0.8336, 0.5003, 0.055], ["Ga", 0.0003, 0.8345, 0.0536], ["Ga", 0.0003, 0.3341, 0.0549], ["N", 0.0, 0.5, 0.0681], ["N", 0.1667, 0.8333, 0.0681], ["N", 0.0, 0.0, 0.0681], ["N", 0.1667, 0.3333, 0.0681], ["N", 0.3333, 0.6667, 0.0681], ["N", 0.3333, 0.1667, 0.0681], ["N", 0.5, 0.5, 0.0681], ["N", 0.6667, 0.8333, 0.0681], ["N", 0.5, 0.0, 0.0681], ["N", 0.6667, 0.3333, 0.0681], ["N", 0.8333, 0.6667, 0.0681], ["N", 0.8333, 0.1667, 0.0681], ["Ga", 0.0, 0.5, 0.1093], ["Ga", 0.1667, 0.8333, 0.1093], ["Ga", 0.0, 0.0, 0.1093], ["Ga", 0.1667, 0.3333, 0.1093], ["Ga", 0.3333, 0.6667, 0.1093], ["Ga", 0.3333, 0.1667, 0.1093], ["Ga", 0.5, 0.5, 0.1093], ["Ga", 0.6667, 0.8333, 0.1093], ["Ga", 0.5, 0.0, 0.1093], ["Ga", 0.6667, 0.3333, 0.1093], ["Ga", 0.8333, 0.6667, 0.1093], ["Ga", 0.8333, 0.1667, 0.1093], ["N", 0.1667, 0.6667, 0.1228], ["N", 0.3333, 1.0, 0.1228], ["N", 0.1667, 0.1667, 0.1228], ["N", 0.3333, 0.5, 0.1228], ["N", 0.5, 0.8333, 0.1228], ["N", 0.5, 0.3333, 0.1228], ["N", 0.6667, 0.6667, 0.1228], ["N", 0.8333, 1.0, 0.1228], ["N", 0.6667, 0.1667, 0.1228], ["N", 0.8333, 0.5, 0.1228], ["N", 0.0, 0.8333, 0.1228], ["N", 1.0, 0.3333, 0.1228], ["Ga", 0.1667, 0.6667, 0.164], ["Ga", 0.3333, 1.0, 0.164], ["Ga", 0.1667, 0.1667, 0.164], ["Ga", 0.3333, 0.5, 0.164], ["Ga", 0.5, 0.8333, 0.164], ["Ga", 0.5, 0.3333, 0.164], ["Ga", 0.6667, 0.6667, 0.164], ["Ga", 0.8333, 1.0, 0.164], ["Ga", 0.6667, 0.1667, 0.164], ["Ga", 0.8333, 0.5, 0.164], ["Ga", 0.0, 0.8333, 0.164], ["Ga", 1.0, 0.3333, 0.164], ["N", 0.0, 0.5, 0.1775], ["N", 0.1667, 0.8333, 0.1775], ["N", 0.0, 0.0, 0.1775], ["N", 0.1667, 0.3333, 0.1775], ["N", 0.3333, 0.6667, 0.1775], ["N", 0.3333, 0.1667, 0.1775], ["N", 0.5, 0.5, 0.1775], ["N", 0.6667, 0.8333, 0.1775], ["N", 0.5, 0.0, 0.1775], ["N", 0.6667, 0.3333, 0.1775], ["N", 0.8333, 0.6667, 0.1775], ["N", 0.8333, 0.1667, 0.1775], ["Ga", 0.0, 0.5, 0.2187], ["Ga", 0.1667, 0.8333, 0.2187], ["Ga", 0.0, 0.0, 0.2187], ["Ga", 0.1667, 0.3333, 0.2187], ["Ga", 0.3333, 0.6667, 0.2187], ["Ga", 0.3333, 0.1667, 0.2187], ["Ga", 0.5, 0.5, 0.2187], ["Ga", 0.6667, 0.8333, 0.2187], ["Ga", 0.5, 0.0, 0.2187], ["Ga", 0.6667, 0.3333, 0.2187], ["Ga", 0.8333, 0.6667, 0.2187], ["Ga", 0.8333, 0.1667, 0.2187], ["N", 0.1667, 0.6667, 0.2322], ["N", 0.3333, 1.0, 0.2322], ["N", 0.1667, 0.1667, 0.2322], ["N", 0.3333, 0.5, 0.2322], ["N", 0.5, 0.8333, 0.2322], ["N", 0.5, 0.3333, 0.2322], ["N", 0.6667, 0.6667, 0.2322], ["N", 0.8333, 1.0, 0.2322], ["N", 0.6667, 0.1667, 0.2322], ["N", 0.8333, 0.5, 0.2322], ["N", 0.0, 0.8333, 0.2322], ["N", 1.0, 0.3333, 0.2322], ["H", 0.3333, 1.0, 0.2536], ["H", 0.1667, 0.1667, 0.2536], ["H", 0.3333, 0.5, 0.2536], ["H", 0.5, 0.8333, 0.2536], ["H", 0.6667, 0.6667, 0.2536], ["H", 0.6667, 0.1667, 0.2536], ["H", 0.8333, 0.5, 0.2536], ["H", 0.0, 0.8333, 0.2536], ["H", 1.0, 0.3333, 0.2536], ["O", 0.2322, 0.7656, 0.8919], ["Ta", 0.2486, 0.0051, 0.9331], ["O", 0.7164, 0.8526, 0.8441], ["O", 0.5978, 0.4383, 0.8068], ["Ta", 0.3099, 0.3319, 0.9419], ["O", 0.3333, 0.1714, 0.9613], ["O", 0.9663, 0.474, 0.9616], ["Ta", 0.7692, 0.5306, 0.8678], ["O", 0.4384, 0.3196, 0.7601], ["O", 0.1676, 0.1475, 0.7519], ["O", 0.5257, 0.9634, 0.859], ["O", 0.9869, 0.5435, 0.6254], ["Ta", 0.2246, 0.7778, 0.7986], ["O", 0.1136, 0.4886, 0.915], ["O", 0.5845, 0.5324, 0.8683], ["O", 0.3125, 0.5865, 0.8721], ["O", 0.8935, 0.9752, 0.732], ["Ta", 0.1569, 0.1062, 0.8445], ["O", 0.3783, 0.0223, 0.9054], ["O", 0.5744, 0.4665, 0.6852], ["O", 0.2091, 0.1548, 0.9197], ["O", 0.5151, 0.9932, 0.9616], ["Ta", 0.6653, 0.2972, 0.8055], ["Ta", 0.3948, 0.473, 0.8682], ["O", 0.4963, 0.1565, 0.7915], ["O", 0.5976, 0.7556, 0.7419], ["O", 0.7866, 0.3805, 0.7756], ["Ta", 0.3286, 0.1326, 0.7694], ["O", 0.5312, 0.4982, 0.6292], ["O", 0.288, 0.2164, 0.8051], ["O", 0.2784, 0.6394, 0.6314], ["Ta", 0.966, 0.3179, 0.9364], ["O", 0.2288, 0.9392, 0.7874], ["O", 0.2837, 0.0313, 0.8506], ["O", 0.8382, 0.5357, 0.6768], ["O", 0.0594, 0.4243, 0.6683], ["Ta", 0.3323, 0.9982, 0.6424], ["O", 0.8137, 0.7168, 0.7835], ["O", 0.8166, 0.129, 0.8651], ["O", 0.9311, 0.8117, 0.6809], ["O", 0.1834, 0.83, 0.6287], ["Nb", 0.796, 0.4732, 0.9415], ["O", 0.0626, 0.6258, 0.7852], ["O", 0.3331, 0.9991, 0.6813], ["O", 0.1505, 0.2882, 0.63], ["O", 0.0403, 0.4144, 0.8552], ["O", 0.4885, 0.002, 0.6285], ["Ta", 0.9353, 0.2629, 0.832], ["Ta", 0.1212, 0.6014, 0.6523], ["O", 0.957, 0.5792, 0.877], ["Ta", 0.0113, 0.2387, 0.6562], ["O", 0.9996, 0.1967, 0.914], ["Ta", 0.7763, 0.8227, 0.756], ["Ta", 0.3465, 0.9226, 0.8691], ["O", 0.0248, 0.9382, 0.82], ["O", 0.841, 0.636, 0.9616], ["O", 0.8591, 0.1855, 0.9635], ["O", 0.9653, 0.2747, 0.7447], ["Ta", 0.8447, 0.8782, 0.6537], ["O", 0.8294, 0.6819, 0.8423], ["Ta", 0.0361, 0.1649, 0.7309], ["Nb", 0.6776, 0.4971, 0.6491], ["O", 0.8743, 0.2106, 0.6298], ["Ta", 0.1321, 0.5722, 0.8814], ["O", 0.3604, 0.6874, 0.9601], ["Ta", 0.4264, 0.4119, 0.7964], ["Ta", 0.93, 0.6669, 0.7051], ["O", 0.7004, 0.8483, 0.6283], ["Ta", 0.3669, 0.6458, 0.7475], ["O", 0.0368, 0.1741, 0.8278], ["O", 0.784, 0.9223, 0.7881], ["O", 0.8106, 0.6692, 0.6306], ["O", 0.6565, 0.3418, 0.9631], ["O", 0.3583, 0.7917, 0.7234], ["O", 0.988, 0.0041, 0.9572], ["O", 0.7703, 0.6695, 0.7258], ["O", 0.9402, 0.5336, 0.7312], ["O", 0.718, 0.3746, 0.8457], ["O", 0.4212, 0.5459, 0.7722], ["Ta", 0.264, 0.8836, 0.7142], ["O", 0.179, 0.5262, 0.7495], ["O", 0.0972, 0.2267, 0.695], ["O", 0.0738, 0.8962, 0.9164], ["O", 0.9999, 0.3677, 0.7981], ["O", 0.2825, 0.2794, 0.8622], ["O", 0.4603, 0.4543, 0.9638], ["O", 0.0867, 0.8196, 0.7287], ["O", 0.6609, 0.8358, 0.9622], ["Ta", 0.6899, 0.949, 0.8736], ["O", 0.9941, 0.9718, 0.6283], ["O", 0.8278, 0.3342, 0.9184], ["O", 0.6614, 0.7479, 0.6791], ["O", 0.4001, 0.5679, 0.713], ["O", 0.6713, 0.3512, 0.6295], ["O", 0.3864, 0.4898, 0.8275], ["O", 0.1637, 0.3439, 0.9607], ["O", 0.3278, 0.1483, 0.6276], ["O", 0.0465, 0.0333, 0.8749], ["O", 0.2476, 0.7768, 0.8376], ["Nb", 0.5865, 0.6165, 0.7054], ["O", 0.7476, 0.1911, 0.8164], ["O", 0.3635, 0.764, 0.7796], ["Ta", 0.838, 0.8217, 0.8178], ["Ta", 0.5163, 0.8424, 0.9447], ["O", 0.8801, 0.047, 0.67], ["O", 0.3543, 0.0428, 0.7371], ["O", 0.7272, 0.5063, 0.908], ["O", 0.5483, 0.8642, 0.9059], ["Ta", 0.9803, 0.4484, 0.7627], ["O", 0.1279, 0.7135, 0.6845], ["Ta", 0.9872, 0.0164, 0.9168], ["O", 0.8036, 0.9218, 0.9022], ["O", 0.3687, 0.4353, 0.9095], ["O", 0.2134, 0.8777, 0.9619]]}, "definitions": "The barrier for holes is the channel's valence edge less the insulator's, and that for electrons is the insulator's conduction edge less the channel's. By our own rule, the glass's valence edge passes over one filled level for every 20 anions, which in oxides usually puts it 0.2 to 0.7 eV under the highest, and with nitrogen can put it further. Its conduction edge passes over up to as many empty levels that are spread over fewer than ten atoms.", "run_times": ["r²SCAN and HSE06 on the channel's crystal (4 atoms): 11 s on 16 vCPUs (Intel Xeon).", "melt, quench and vibrations of the glass with PET-MAD, 6 runs (98 atoms): 965 to 2,458 s each on 4 vCPUs (AMD EPYC, Intel Xeon).", "r²SCAN relaxation of the glass in the DFT code, 6 runs (98 atoms): 195 to 579 s each on 16 vCPUs (AMD EPYC, Intel Xeon).", "levels of the glass in the DFT code, once with HSE06 and twice with dielectric-dependent PBE0, 6 runs (98 atoms): 255 to 442 s each on 16 vCPUs (AMD EPYC, Intel Xeon).", "melt and quench of the insulator on the channel with PET-MAD, 10 runs (282 atoms): 638 to 1,809 s each on 16 vCPUs (AMD EPYC, Intel Xeon).", "r²SCAN relaxation of the stack in the DFT code, 10 runs (372 atoms): 343 to 1,352 s each on 16 vCPUs (AMD EPYC, Intel Xeon)."]}